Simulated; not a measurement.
{"formula": "RbTi2(PO4)3", "space_group": "R-3c", "property": "the elastic constants, and the bulk, shear and Young's moduli", "method": {"name": "small strains, starting from the crystal as relaxed in r²SCAN", "program": "our DFT code", "run_in": "r²SCAN", "as_run": ["Our DFT code strained the relaxed crystal, in r²SCAN."], "in_general": "The cell is strained slightly along each independent direction, its atoms are relaxed, and the elastic constants are read from the stresses, in the ground state's own method and magnetic order. The moduli are Hill's means for a dense polycrystal at 0 K. They say how a perfect crystal gives at first, and nothing of when it yields or breaks. Our DFT code, VASP or ABINIT gives the forces and stresses, and our own scripts fit the constants to them. Outside our DFT code they also relax the atoms, and they correct VASP's stress for its cutoff."}, "notes": ["Our DFT code strained the relaxed crystal, in r²SCAN."], "values": {"bulk_modulus_in_GPa": 127, "shear_modulus_in_GPa": 62, "Young's_modulus_in_GPa": 160}, "structure": {"cell": {"a": 8.335, "c": 23.659}, "sites": [["Rb", "6b", 0, 0, 0], ["Ti", "12c", 0, 0, 0.1511], ["P", "18e", 0.2794, 0, 0.25], ["O", "36f", 0.0314, 0.2011, 0.898], ["O", "36f", 0.0657, 0.2121, 0.1995]], "relaxed_in": "r²SCAN", "starting_structure": "a measured one from the Crystallography Open Database"}, "notes_on_the_results": {"notes": ["Elastic constants in GPa (atoms relaxed under strains of about 1%, x along a and y in the plane of a and b): C₁₁ = 178, C₁₂ = 72.7, C₁₃ = 109, C₃₃ = 241, C₄₄ = 85.9, C₁₄ = −11.7.", "A polycrystal, by Hill's mean: bulk modulus 127 GPa, shear modulus 62.2 GPa, Young's modulus 160 GPa, Poisson's ratio 0.29."]}, "run_times": {"this_calculation": ["Our DFT code, r²SCAN relaxation in a fixed cell for the elastic constants, 5 runs (36 atoms, 50 k-points): from 11 s (3 steps) to 60 s (7 steps) on 16 vCPUs, summing to 3.0 min."]}}